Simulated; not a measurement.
{"formula": "Tl4PuO5", "space_group": "I4/m", "property": "orbital make-up of the electronic states", "method": {"name": "r²SCAN+U (U = 1 eV on Pu), with Löwdin's projections of the states", "program": "dft", "known_error": "We haven't tested it with a U on an f shell, and without a U another choice of orbitals often changes a share by 10 to 60% of itself, and typically moves a centre by 0.1 eV, or by 0.3 for an early metal's d and 0.7 for a metal's p."}, "notes": ["The DFT code projects the states on free atoms' orbitals, made orthogonal by Löwdin's method, and our own script averages over energy, so counts and shares are approximate.", "A shell's centre is the mean energy of the middle 80% of its filled states, over all its element's atoms, and its marks are the means around their 10% and 90% points. Its count includes its share of the bonds, so a formally empty shell has one too.", "What a shell has below the lowest energy that is counted, as in the 2s bands of N, O and F, is left out, so its count can be short.", "Energies are from the valence-band top, and states are counted down to −12 eV, or −17 for Tl 6s. A shell may have gaps between its marks, so its centre is a mean and needn't be a level. Weight in a distant band can pull a mark far out, and the centre too.", "The U lowers the filled states of the shell that it acts on and raises the empty ones, so these figures depend on its size.", "In reality the 5f states of Pu are much changed by spin–orbit coupling and by correlation, which are left out, so their figures are only a rough guide.", "The shares of the highest filled and the lowest empty state are means over any states that are degenerate with them. Those within 0.3 eV can differ, since a flatter band nearby can outweigh that state.", "The rest of the states lies in shells that aren't named, such as most elements' outer s, or in no orbital, as between the atoms. Most metals' empty p shells aren't projected on, so their neighbours' counts and shares take in part of that weight.", "The d shell of Pu is wide enough to take in part of the neighbours' states, so its weight in the filled states can be too high.", "These states are calculated without spin–orbit coupling, which would split Tl 6p.", "The remaining notes are on the crystal's structure and ground state.", "r²SCAN+U can choose the wrong magnetic order, or give one to a crystal that really has none."], "caution": "The crystal's structure or ground state is in some doubt; see the notes after the results.", "structure": {"cell": {"a": 9.263, "c": 4.486}, "sites": [["Tl", "8h", 0.2018, 0.4168, 0], ["Pu", "2a", 0, 0, 0], ["O", "2b", 0, 0, 0.5], ["O", "8h", 0.1443, 0.8379, 0]], "relaxed_in": "r²SCAN+U (U = 1 eV on Pu)", "starting_structure": "a calculated one from the Alexandria database"}, "values": {"filled_shells": {"Tl 6s": {"electrons_per_atom": 1.7, "centre_eV": -3.87, "lower_mark_eV": -6.2, "upper_mark_eV": -0.9}, "Tl 6p": {"electrons_per_atom": 0.7, "centre_eV": -3.36, "lower_mark_eV": -6.1, "upper_mark_eV": -1.2}, "Pu 6d": {"electrons_per_atom": 1.7, "centre_eV": -4.41, "lower_mark_eV": -6.2, "upper_mark_eV": -2.6}, "Pu 5f": {"electrons_per_atom": 4.7, "centre_eV": -2.26, "lower_mark_eV": -3.7, "upper_mark_eV": -0.8}, "O 2p": {"electrons_per_atom": 4.6, "centre_eV": -2.75, "lower_mark_eV": -5.0, "upper_mark_eV": -1.1}}, "shares_within_0.3_eV_of_the_valence_band_top_percent": {"O 2p": 49, "Pu 5f": 24, "Tl 6s": 18, "Tl 6p": 5, "the rest": 3}, "shares_within_0.3_eV_of_the_conduction_band_bottom_percent": {"Pu 5f": 77, "O 2p": 14, "Tl 6p": 6, "Tl 6s": 1, "the rest": 2}, "shares_of_the_highest_filled_state_percent": {"O 2p": 49, "Tl 6s": 28, "Pu 5f": 18, "Tl 6p": 2, "the rest": 3}, "shares_of_the_lowest_empty_state_percent": {"Pu 5f": 80, "O 2p": 11, "Tl 6p": 6, "Tl 6s": 1, "the rest": 2}}, "ground_state": {"method": "r²SCAN+U", "program": "dft", "energy_above_hull_meV_per_atom": 91, "magnetic_order": "antiferromagnetic"}, "notes_on_the_results": {"notes": ["The remaining notes are on the crystal's structure and ground state.", "The ground state's moments on plutonium are the spins alone, without the orbital moments that spin–orbit coupling brings. The real moments on plutonium, and their order, may be quite different, or they may vanish.", "An order of the f orbitals strains the crystal by up to 0.4% and shifts atoms by up to 0.01 Å, which is averaged out in the structure that is given.", "The electrons with a U may settle in several states, and this is the lowest that a search found in this cell."]}, "run_times": {"this_property": ["r²SCAN+U single point with density of states (20 atoms, 48 k-points, 567-point k-mesh for the density of states, spin-polarised): 3.5 min on 16 vCPUs (Intel Xeon)."]}}